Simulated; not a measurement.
{"formula": "Ag2HgSiSe2S2", "space_group": "Fmm2", "property": "infrared spectrum", "method": {"name": "r²SCAN, from the harmonic vibrations at Γ and the Born charges", "program": "dft", "known_error": "In our tests of r²SCAN on 200 measured infrared and Raman lines of 41 crystals, half of the frequencies were within 1.6% and nine in ten within 7%, soft ones worst, but no intensity was compared with a measurement."}, "notes": ["By symmetry, the optical modes are 3A2, seen in Raman spectra alone; and 6A1 + 6B1 + 6B2, seen in both Raman and infrared spectra.", "Only a few kinds of bond are examined in naming a mode's motion, so it may also stretch others.", "The lines are at their harmonic, transverse frequencies. Stability away from Γ wasn't calculated. Intensities are areas, averaged over directions and for a mole of the formula as it's written. A relative one has the largest as 100, and is null where symmetry forbids the line. Brackets give the direction of the field that is absorbed. Only the main shares of the kinetic energy are given.", "The values leave out spin–orbit coupling.", "The remaining notes are on the crystal's structure and ground state.", "r²SCAN puts Cu's and Ag's filled d levels too high, so such a compound's gap is typically 0.6 to 1.1 eV too narrow, and can close."], "caution": "Some of these results are doubtful; see the notes after them.", "structure": {"cell": {"a": 8.013, "b": 8.198, "c": 11.757}, "sites": [["Ag", "8b", 0.25, 0.25, 0], ["Hg", "4a", 0, 0, 0.2456], ["Si", "4a", 0, 0, 0.7285], ["Se", "8c", 0, 0.2166, 0.8525], ["S", "8d", 0.2166, 0, 0.6229]], "relaxed_in": "r²SCAN", "starting_structure": "a calculated one from the Open Quantum Materials Database"}, "values": {"infrared_active_lines": 18, "strongest_line_cm-1": 480, "its_intensity_km_per_mol": 825, "total_intensity_km_per_mol": 2398, "highest_polar_longitudinal_frequency_cm-1": 511, "lines": [{"frequency_cm-1": 11, "symmetry": "B1 (∥ a)", "relative_intensity": 0, "raman_active": true, "kinetic_energy": "Hg 56%, Ag 31%"}, {"frequency_cm-1": 24, "symmetry": "B2 (∥ b)", "relative_intensity": 0, "raman_active": true, "kinetic_energy": "Ag 50%, Hg 33%"}, {"frequency_cm-1": 41, "symmetry": "A2", "relative_intensity": null, "raman_active": true, "kinetic_energy": "Ag 84%"}, {"frequency_cm-1": 43, "symmetry": "A1 (∥ c)", "relative_intensity": 0, "raman_active": true, "kinetic_energy": "Hg 64%"}, {"frequency_cm-1": 62, "symmetry": "B2 (∥ b)", "relative_intensity": 0, "raman_active": true, "kinetic_energy": "Ag 85%"}, {"frequency_cm-1": 65, "symmetry": "B1 (∥ a)", "relative_intensity": 2, "raman_active": true, "kinetic_energy": "Ag 86%"}, {"frequency_cm-1": 105, "symmetry": "B1 (∥ a)", "relative_intensity": 22, "raman_active": true, "kinetic_energy": "Ag 36%, Se 26%, S 22%"}, {"frequency_cm-1": 125, "symmetry": "B2 (∥ b)", "relative_intensity": 19, "raman_active": true, "kinetic_energy": "Se 48%, Hg 21%, Ag 18%"}, {"frequency_cm-1": 125, "symmetry": "A1 (∥ c)", "relative_intensity": 10, "raman_active": true, "kinetic_energy": "Ag 55%, Se 31%"}, {"frequency_cm-1": 156, "symmetry": "A2", "relative_intensity": null, "raman_active": true, "kinetic_energy": "Se 85%"}, {"frequency_cm-1": 165, "symmetry": "B1 (∥ a)", "relative_intensity": 4, "raman_active": true, "kinetic_energy": "S 41%, Se 38%"}, {"frequency_cm-1": 167, "symmetry": "B2 (∥ b)", "relative_intensity": 4, "raman_active": true, "kinetic_energy": "Se 82%"}, {"frequency_cm-1": 180, "symmetry": "A1 (∥ c)", "relative_intensity": 0, "raman_active": true, "kinetic_energy": "Se 90%"}, {"frequency_cm-1": 233, "symmetry": "B1 (∥ a)", "relative_intensity": 5, "raman_active": true, "kinetic_energy": "S 78%"}, {"frequency_cm-1": 237, "symmetry": "A1 (∥ c)", "relative_intensity": 5, "raman_active": true, "kinetic_energy": "S 82%, Se 17%"}, {"frequency_cm-1": 238, "symmetry": "B2 (∥ b)", "relative_intensity": 6, "raman_active": true, "kinetic_energy": "S 78%"}, {"frequency_cm-1": 262, "symmetry": "A2", "relative_intensity": null, "raman_active": true, "kinetic_energy": "S 92%"}, {"frequency_cm-1": 302, "symmetry": "A1 (∥ c)", "relative_intensity": 1, "raman_active": true, "kinetic_energy": "S 58%, Se 23%, Si 18%"}, {"frequency_cm-1": 369, "symmetry": "B2 (∥ b)", "relative_intensity": 67, "raman_active": true, "kinetic_energy": "Si 85%"}, {"frequency_cm-1": 467, "symmetry": "A1 (∥ c)", "relative_intensity": 43, "raman_active": true, "kinetic_energy": "Si 62%, S 35%", "motion": "stretches Si–S"}, {"frequency_cm-1": 480, "symmetry": "B1 (∥ a)", "relative_intensity": 100, "raman_active": true, "kinetic_energy": "Si 62%, S 38%", "motion": "stretches Si–S"}]}, "ground_state": {"method": "r²SCAN", "program": "dft", "energy_above_hull_meV_per_atom": 41, "magnetic_order": "none"}, "notes_on_the_results": {"notes": ["The Born charges, as means over directions and each element's atoms, are 1.19 for Ag, 2.73 for Hg, 2.89 for Si, −1.85 for Se and −2.15 for S. A line's dipole needn't follow from the mean Born charges, since their principal values run from 1.71 to 3.43 for Hg, from −3.18 to −1.00 for Se and from −3.39 to −1.40 for S.", "The polar mode at 11 cm⁻¹ is so soft that a small error in the forces would move it far.", "The lowest vibration at Γ, at 11 cm⁻¹, is too near zero to tell whether the crystal would distort."]}, "run_times": {"this_property": ["r²SCAN DFPT Γ-point phonons, permittivity and Born charges with their ground state (8 atoms, 200 k-points, further k-points of its own for the field's response): 97 s on 16 vCPUs (AMD EPYC).", "r²SCAN DFPT Γ-point phonons with their ground state (8 atoms, 864 k-points): 1.8 min on 16 vCPUs (AMD EPYC).", "Together these used 54 vCPU-minutes."]}}